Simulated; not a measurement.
{"formula": "KLi4NbO5", "space_group": "P-1", "property": "phonon spectrum", "method": {"name": "harmonic phonons by finite displacements in r²SCAN", "program": "The DFT code for the forces and phonopy 4.13 for the interpolation, with our own scripts for the force constants and sums", "known_error": "In our tests of r²SCAN on insulators without moments, the highest optical frequency at Γ, without any longitudinal shift, was typically 1.3% from the measured one (91 crystals) and the entropy at 298 K 1.2% (62), with nine in ten within about 6 and 4%, but one soft polar mode was 30% too low."}, "notes": ["The force constants are from frozen waves at 8 distinct wavevectors, on a superlattice that is at least 11 Å across.", "The LO–TO splitting is from Born charges and ε∞ found by perturbation theory with r²SCAN.", "The sums over the modes are given whether or not the crystal survives to each temperature, and leave out anharmonicity and thermal expansion.", "An instability between the calculated wavevectors could be missed, as could a weak one to a uniform strain.", "The Debye temperature is that of a Debye spectrum with the same mean frequency, and can lie far from the usual one, which rests on the sound waves.", "The dispersion's lines are in the reciprocal axes of the conventional cell, and run from Γ up to the wave that doubles the primitive cell. A point with * is interpolated, which is least sure for the lowest branches, and can make a real mode imaginary. At ζ = 0 the longitudinal modes have their shift for that direction.", "Wavevectors q are in the reciprocal axes of the conventional cell.", "The remaining notes are on the crystal's structure and ground state.", "In a wide-gap oxide of Ti, V, Nb, Ta, Mo or W, the gap in r²SCAN is typically 0 to 15% below the measured edge of absorption, by our tests."], "structure": {"cell": {"a": 5.774, "b": 5.886, "c": 8.212, "alpha": 88.22, "beta": 79.08, "gamma": 60.74}, "sites": [["K", "2i", 0.1139, 0.237, 0.0829], ["Li", "2i", 0.0952, 0.6107, 0.4159], ["Li", "2i", 0.1603, -0.0018, 0.3788], ["Li", "2i", 0.3859, 0.6637, 0.1142], ["Li", "2i", 0.4079, 0.3956, 0.602], ["Nb", "2i", 0.3558, 0.9396, 0.6988], ["O", "2i", 0.0221, 0.8158, 0.2257], ["O", "2i", 0.2408, 0.7562, 0.553], ["O", "2i", 0.2799, 0.2351, 0.4659], ["O", "2i", 0.424, 0.7125, 0.869], ["O", "2i", 0.474, 0.1649, 0.7785]], "relaxed_in": "r²SCAN", "starting_structure": "a calculated one from the Materials Project"}, "values": {"has_imaginary_modes": false, "highest_frequency_cm-1": 818, "optical_frequencies_at_gamma_cm-1": [89, 94, 107, 113, 117, 120, 134, 145, 159, 159, 177, 196, 215, 223, 246, 260, 266, 274, 290, 304, 312, 316, 328, 347, 354, 359, 367, 372, 374, 389, 398, 408, 414, 416, 432, 439, 442, 444, 449, 460, 466, 479, 485, 492, 499, 499, 506, 508, 537, 548, 569, 574, 583, 592, 595, 624, 630, 650, 656, 680, 685, 771, 818], "frequencies_at_zone_boundary_cm-1": {"q = (0, 0, 1/2)": [54, 63, 73, 86, 90, 99, 110, 121, 129, 139, 154, 156, 167, 174, 190, 211, 226, 237, 263, 265, 275, 296, 310, 310, 315, 321, 336, 347, 361, 364, 376, 383, 398, 404, 413, 421, 422, 439, 439, 447, 449, 453, 464, 467, 479, 490, 494, 500, 501, 503, 533, 541, 545, 568, 579, 579, 595, 596, 631, 633, 665, 666, 691, 731, 811, 818], "q = (0, 1/2, 0)": [65, 74, 94, 110, 113, 119, 123, 127, 129, 159, 166, 180, 180, 186, 209, 218, 225, 246, 267, 267, 273, 281, 294, 305, 326, 334, 336, 341, 353, 354, 379, 387, 391, 404, 408, 412, 424, 429, 433, 445, 445, 456, 456, 465, 468, 488, 489, 505, 509, 518, 527, 535, 545, 557, 575, 598, 603, 612, 624, 628, 630, 663, 701, 778, 800, 811], "q = (1/2, 0, 0)": [74, 77, 96, 105, 113, 115, 132, 141, 148, 163, 166, 181, 200, 205, 219, 228, 252, 254, 256, 268, 277, 285, 296, 305, 328, 333, 339, 353, 362, 371, 382, 383, 387, 399, 401, 420, 425, 426, 433, 438, 451, 455, 458, 470, 474, 489, 494, 497, 509, 513, 526, 529, 544, 559, 581, 590, 595, 598, 637, 639, 648, 659, 722, 768, 774, 810], "q = (1/2, 0, 1/2)": [74, 84, 92, 108, 110, 119, 130, 137, 147, 149, 169, 179, 203, 205, 226, 230, 246, 259, 262, 267, 275, 281, 301, 304, 332, 333, 336, 338, 363, 374, 378, 382, 394, 398, 412, 415, 423, 432, 434, 438, 444, 460, 466, 469, 472, 478, 498, 505, 509, 512, 522, 528, 537, 568, 572, 589, 597, 597, 635, 635, 662, 666, 696, 757, 800, 809], "q = (0, 1/2, 1/2)": [75, 83, 84, 107, 118, 126, 131, 138, 139, 166, 169, 169, 181, 184, 199, 225, 226, 239, 260, 270, 273, 277, 290, 302, 329, 330, 333, 337, 350, 358, 387, 389, 391, 401, 409, 418, 426, 430, 439, 444, 451, 453, 458, 464, 476, 483, 493, 494, 499, 519, 530, 531, 562, 563, 570, 593, 597, 615, 615, 637, 641, 646, 717, 777, 789, 813], "q = (1/2, 1/2, 0)": [77, 80, 88, 102, 114, 115, 135, 144, 152, 156, 167, 175, 200, 209, 226, 234, 240, 245, 274, 276, 290, 298, 307, 308, 318, 321, 332, 339, 351, 378, 387, 388, 392, 394, 410, 420, 424, 426, 428, 438, 440, 450, 462, 463, 488, 492, 494, 498, 511, 516, 523, 526, 540, 569, 576, 577, 596, 601, 634, 651, 664, 665, 691, 761, 792, 809], "q = (1/2, 1/2, 1/2)": [79, 81, 103, 104, 126, 127, 129, 130, 141, 150, 162, 184, 205, 213, 216, 228, 229, 257, 258, 267, 298, 298, 303, 313, 319, 329, 334, 339, 364, 367, 389, 390, 394, 400, 401, 407, 422, 427, 430, 439, 445, 455, 456, 473, 475, 490, 493, 506, 511, 515, 520, 529, 546, 560, 581, 582, 586, 606, 640, 643, 660, 665, 703, 749, 779, 816]}, "dispersion_cm-1": {"(ζ, 0, 0)": {"ζ = 0": [0, 0, 0, 90, 94, 107, 113, 117, 126, 134, 146, 159, 165, 177, 196, 216, 223, 246, 260, 274, 275, 293, 311, 312, 316, 328, 347, 359, 359, 369, 372, 374, 389, 398, 412, 416, 425, 432, 441, 444, 449, 452, 460, 466, 483, 485, 498, 499, 506, 508, 537, 543, 552, 574, 577, 583, 595, 609, 630, 649, 656, 669, 680, 767, 790, 818], "ζ = 1/4*": [57, 64, 87, 99, 102, 111, 120, 130, 140, 147, 159, 172, 175, 193, 200, 227, 237, 241, 260, 266, 277, 295, 303, 311, 318, 337, 339, 355, 363, 368, 374, 381, 388, 398, 400, 415, 425, 434, 438, 447, 449, 451, 459, 466, 482, 487, 495, 500, 504, 508, 530, 545, 549, 567, 572, 586, 592, 602, 633, 647, 655, 665, 699, 770, 781, 816], "ζ = 1/2": [74, 77, 96, 105, 113, 115, 132, 141, 148, 163, 166, 181, 200, 205, 219, 228, 252, 254, 256, 268, 277, 285, 296, 305, 328, 333, 339, 353, 362, 371, 382, 383, 387, 399, 401, 420, 425, 426, 433, 438, 451, 455, 458, 470, 474, 489, 494, 497, 509, 513, 526, 529, 544, 559, 581, 590, 595, 598, 637, 639, 648, 659, 722, 768, 774, 810]}, "(0, ζ, 0)": {"ζ = 0": [0, 0, 0, 94, 101, 107, 113, 117, 120, 134, 145, 159, 160, 177, 200, 216, 223, 251, 260, 266, 274, 291, 305, 312, 316, 329, 347, 359, 365, 372, 372, 374, 389, 401, 408, 416, 417, 432, 440, 444, 447, 449, 466, 467, 479, 485, 498, 499, 506, 507, 512, 537, 569, 574, 583, 591, 595, 617, 626, 630, 651, 656, 680, 770, 802, 818], "ζ = 1/4*": [48, 52, 84, 97, 109, 111, 121, 125, 132, 134, 150, 164, 172, 178, 199, 217, 231, 254, 261, 267, 275, 287, 297, 302, 328, 335, 344, 350, 355, 358, 374, 382, 388, 400, 405, 416, 423, 438, 439, 444, 449, 451, 460, 470, 478, 483, 492, 498, 505, 513, 520, 534, 560, 564, 580, 596, 598, 613, 622, 626, 643, 664, 690, 775, 801, 815], "ζ = 1/2": [65, 74, 94, 110, 113, 119, 123, 127, 129, 159, 166, 180, 180, 186, 209, 218, 225, 246, 267, 267, 273, 281, 294, 305, 326, 334, 336, 341, 353, 354, 379, 387, 391, 404, 408, 412, 424, 429, 433, 445, 445, 456, 456, 465, 468, 488, 489, 505, 509, 518, 527, 535, 545, 557, 575, 598, 603, 612, 624, 628, 630, 663, 701, 778, 800, 811]}, "(0, 0, ζ)": {"ζ = 0": [0, 0, 0, 90, 94, 107, 113, 117, 120, 134, 158, 159, 172, 177, 199, 222, 223, 246, 260, 267, 274, 291, 306, 312, 316, 331, 347, 358, 359, 367, 372, 374, 389, 399, 410, 416, 432, 435, 442, 444, 449, 457, 463, 466, 479, 485, 496, 499, 502, 506, 528, 537, 550, 569, 574, 583, 595, 597, 630, 634, 656, 680, 685, 732, 810, 818], "ζ = 1/4*": [32, 38, 58, 85, 98, 102, 108, 112, 129, 139, 157, 160, 167, 175, 194, 221, 223, 237, 263, 269, 272, 294, 306, 314, 315, 329, 337, 352, 361, 363, 375, 381, 398, 399, 411, 416, 430, 437, 443, 446, 446, 456, 460, 469, 481, 485, 497, 498, 502, 504, 531, 539, 547, 568, 576, 582, 595, 597, 630, 634, 659, 673, 689, 731, 811, 818], "ζ = 1/2": [54, 63, 73, 86, 90, 99, 110, 121, 129, 139, 154, 156, 167, 174, 190, 211, 226, 237, 263, 265, 275, 296, 310, 310, 315, 321, 336, 347, 361, 364, 376, 383, 398, 404, 413, 421, 422, 439, 439, 447, 449, 453, 464, 467, 479, 490, 494, 500, 501, 503, 533, 541, 545, 568, 579, 579, 595, 596, 631, 633, 665, 666, 691, 731, 811, 818]}}, "density_of_states": {"bin_width_cm-1": 50, "percent_of_modes": [0, 5, 9, 7, 6, 8, 8, 9, 11, 10, 7, 7, 5, 3, 1, 2, 2]}, "mean_frequency_cm-1": 388, "mean_frequency_by_element_cm-1": {"K": 124, "Li": 454, "Nb": 258, "O": 414}, "debye_temperature_of_the_mean_frequency_K": 744, "widest_gap_cm-1": 9, "branch_groups": [{"branches": 63, "range_cm-1": [0, 722], "kinetic_energy_percent": {"O": 44, "Li": 38}}, {"branches": 3, "range_cm-1": [731, 818], "kinetic_energy_percent": {"O": 85}}], "zero_point_energy_meV_per_atom": 72.2, "vibrational_free_energy_meV_per_atom": {"50 K": 72, "100 K": 71, "200 K": 64, "298 K": 50, "600 K": -28, "1000 K": -187}, "vibrational_entropy_J_per_K_mol_atoms": {"50 K": 0.9, "100 K": 3.7, "200 K": 10.5, "298 K": 17.0, "600 K": 31.7, "1000 K": 43.8}, "isochoric_heat_capacity_J_per_K_mol_atoms": {"50 K": 2.2, "100 K": 6.3, "200 K": 13.9, "298 K": 18.4, "600 K": 22.9, "1000 K": 24.2}, "isochoric_specific_heat_at_298_K_J_per_g_K": 0.843, "mean_on_site_force_constant_N_per_m": {"K": 43, "Li": 90, "Nb": 565, "O": 196}, "rms_displacement_along_one_axis_at_298_K_Å": {"K": 0.131, "Li": 0.1, "Nb": 0.067, "O": 0.089}, "rms_displacement_along_one_axis_at_0_K_Å": {"K": 0.063, "Li": 0.077, "Nb": 0.033, "O": 0.058}, "rms_displacement_by_axis_at_298_K_Å": {"K": {"a": 0.13, "b": 0.143, "c": 0.117}, "Li": {"a": 0.099, "b": 0.099, "c": 0.104}, "Nb": {"a": 0.06, "b": 0.067, "c": 0.07}, "O": {"a": 0.087, "b": 0.088, "c": 0.091}}}, "ground_state": {"method": "r²SCAN", "program": "dft", "energy_above_hull_meV_per_atom": 0, "magnetic_order": "none"}, "notes_on_the_results": {"notes": ["The optical frequencies at Γ are without the shift of the longitudinal modes, which takes none above the highest.", "The zone's boundary is listed only where a wave doubles the cell. The softest mode there has 43% of its kinetic energy on Nb, 37% on O and 11% on Li."]}, "run_times": {"this_property": ["r²SCAN single point, 298 runs: from 5 s (22 atoms, 4×4×4 k-mesh) to 27 s (44 atoms, 32 k-points) on 16 vCPUs, summing to 64 min.", "r²SCAN DFPT permittivity and Born charges with their ground state (22 atoms, 48 k-points, further k-points of its own for the field's response): 16 s on 16 vCPUs (AMD EPYC).", "phonopy, phonon spectrum and thermal properties from given force constants (22 atoms): 11 s on 4 vCPUs (AMD EPYC).", "phonopy, phonon density of states from given force constants (22 atoms): 5 s on 4 vCPUs (AMD EPYC).", "phonopy, phonon dispersion from given force constants (22 atoms): 2 s on 4 vCPUs (AMD EPYC).", "Together these used 17 vCPU-hours."]}}